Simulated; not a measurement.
{"formula": "BaAu2GeSe3S", "space_group": "P1", "property": "large polarons", "method": {"name": "r²SCAN+rVV10, by Fröhlich's model and Feynman's solution of it, from the band masses, the Born charges and the vibrations at Γ, with the response to a field in r²SCAN", "program": "dft", "known_error": "In our tests on six simple semiconductors and halides, the electrons' coupling lay within 20% of the value that follows from measurements in five (listed by Devreese, arXiv:cond-mat/0004497) and was half of it in CuCl (whose measured phonon we took from memory), and holes, edges of d or f bands and compounds of Pb, Bi or Po weren't tested."}, "notes": ["Spin–orbit coupling is left out. Where an edge is made of the levels of Au or Se, other than s levels, it can change that carrier's mass severalfold, and the other values change with the mass.", "Masses are in electron masses, at the polar phonons' energy from each band edge, and α is the Fröhlich coupling. The model leaves out short-range forces, which can trap a carrier whatever its α.", "Here k is in the reciprocal vectors of the cell that is given."], "caution": "Some of these results are doubtful; see the notes after them.", "structure": {"cell": {"a": 6.605, "b": 6.539, "c": 6.601, "alpha": 77.55, "beta": 59.74, "gamma": 60.65}, "sites": [["Ba", "1a", 0, 0, 0], ["Au", "1a", 0.4775, 0.3375, 0.6877], ["Au", "1a", 0.5014, 0.6854, 0.3264], ["Ge", "1a", -0.0007, 0.5015, 0.5115], ["Se", "1a", 0.3769, 0.4917, 0.1614], ["Se", "1a", 0.6251, 0.849, 0.5204], ["Se", "1a", 0.9589, 0.1625, 0.5011], ["S", "1a", 0.0226, 0.508, 0.8376]], "relaxed_in": "r²SCAN+rVV10", "starting_structure": "a calculated one from the Open Quantum Materials Database"}, "values": {"electron_frohlich_coupling": null, "electron_polaron_binding_meV": null, "electron_polaron_mass_m_e": null, "hole_frohlich_coupling": null, "hole_polaron_binding_meV": null, "hole_polaron_mass_m_e": null, "mean_longitudinal_polar_phonon_meV": null}, "ground_state": {"method": "r²SCAN+rVV10", "program": "dft", "energy_above_hull_meV_per_atom": 25, "magnetic_order": "none"}, "notes_on_the_results": {"notes": ["A polar vibration is so soft that the coupling depends on small errors in the forces. The lowest polar one lies at 29 cm⁻¹, and its kinetic energy is 55% Ba, 20% Se and 20% Au. Adding (2.5 meV)² to the square of each vibration's energy changes the coupling by more than our limit of 8%.", "ε∞ is 7.08 and ε₀ is 12.7, and 1/ε∞ − 1/ε₀, as a mean over directions, is 0.0620. The longitudinal polar modes that screen most lie between 4 and 35 meV. One mean stands for them only roughly. Of all this, only ε∞ counts as a value.", "Electrons, at the zone-boundary point k = (0, 0.5, −0.5): the conductivity mass is 0.47, and α uses ⟨√m⟩² = 0.48. Summed over the polar modes, α is 1.61, and with a mean phonon of 12 meV the length √(ħ/2mω) is 26.3 Å. The polaron is bound by 19.0 meV, and its mass is 0.64. None of these numbers for the electrons counts as a value, since they rest on that soft vibration, and since in r²SCAN+rVV10 another valley at Γ, or a flat stretch of the band, lies within 0.05 eV of their edge, and the model leaves that out.", "Holes, at the zone-boundary point k = (0, 0.5, −0.5): the conductivity mass is 0.46, and α uses ⟨√m⟩² = 0.54. Summed over the polar modes, α is 1.68, and with a mean phonon of 12 meV the length √(ħ/2mω) is 24.6 Å. The polaron is bound by 19.9 meV, and its mass is 0.69. With the band's anisotropy, the coupling is taken to add to the polaron's mass as α = 2.07 would in a round band. By direction and band, the masses run from about 0.27 to 2.1 or more, so one mass stands for them only roughly. None of these numbers for the holes counts as a value, since they rest on that soft vibration.", "With so narrow a calculated gap, ε∞ and a light band's mass can be far off, and the polarons' values with them.", "The remaining notes are on the crystal's structure and ground state.", "At its size, the gap in r²SCAN+rVV10 is typically 20 to 40% too narrow, by our tests, and can be under half the real one."]}, "run_times": {"this_property": ["r²SCAN+rVV10 finite-difference Γ-point phonons with their ground state (8 atoms, 6×6×6 k-mesh): 11 min on 16 vCPUs (Intel Xeon).", "r²SCAN DFPT permittivity and Born charges with their ground state (8 atoms, 6×6×6 k-mesh, further k-points of its own for the field's response): 2.4 min on 16 vCPUs (AMD EPYC).", "r²SCAN+rVV10 single point with band energies, 4 runs (8 atoms, 5×5×5 k-mesh): from 14 s (bands at 7 k-points) to 37 s (bands at 189 k-points) on 16 vCPUs (Intel Xeon), summing to 88 s.", "Together these used 3.9 vCPU-hours."]}}